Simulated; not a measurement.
{"formula": "Rh2S3", "space_group": "Pbcn", "property": "relaxed structure and ground state", "method": {"name": "vdW-DF3-opt2", "program": "VASP 6.6.1", "in_general": "The crystal is relaxed with density functional theory in VASP, a plane-wave PAW code, using vdW-DF3-opt2, a nonlocal van der Waals functional, with spin. DFT starts from a learned potential's guess (PET-MAD or PET-OMat) where that lies near the starting structure, and from the starting structure too where the guess goes far. A few collinear magnetic orders are tried wherever a moment survives, and the relaxation keeps the starting symmetry unless such an order lowers it. All this is at 0 K, for perfectly ordered crystals, without zero-point energy, spin–orbit coupling or a Hubbard U. VASP gives the energies, forces and stresses, and our own optimiser moves the atoms and the cell, with the stress corrected for the finite cutoff."}, "structure": {"cell": {"a": 8.495, "b": 6.01, "c": 6.15}, "sites": [["Rh", "8d", 0.1073, 0.2486, 0.0325], ["S", "4c", 0, 0.5471, 0.25], ["S", "8d", 0.1515, 0.1094, 0.3934]], "relaxed_in": "vdW-DF3-opt2", "starting_structure": "a measured one from the Crystallography Open Database", "before_relaxation": {"space_group": "Pbcn", "cell": {"a": 8.462, "b": 5.985, "c": 6.138}, "sites": [["Rh", "8d", 0.1065, 0.2483, 0.0338], ["S", "4c", 0, 0.5475, 0.25], ["S", "8d", 0.1518, 0.1094, 0.393]]}}, "values": {"volume_Å3_per_atom": 15.7, "density_g_per_cm3": 6.39, "formation_energy_eV_per_atom": -0.58, "band_gap_eV": 0.22, "least_direct_gap_eV": 0.22, "magnetic_order": "none"}, "measured": ["Measured at an unlisted temperature: a = 8.462 Å, b = 5.985 Å and c = 6.138 Å (Parthé et al., Acta Crystallographica, 1967; COD 9007492). The relaxed volume is 1.0% larger. In the measured cell, the relaxed fractional coordinates put every atom within 0.02 Å of its measured place."], "notes_on_the_results": {"notes": ["Relaxed Rh₂S₃: space group Pbcn, 20 atoms in the primitive cell, 15.70 Å³ per atom, 6.39 g/cm³", "Neighbours: Rh has 6 S at 2.31 to 2.42 Å [RhS₆ octahedron, angles 79 to 109°]. S1 has 4 Rh (2 at 2.31 and 2 at 2.42 Å). S2 has 4 Rh (1 at 2.35, 1 at 2.38 and 2 at 2.40 Å). The shortest Rh–Rh distance is 3.24 Å.", "Formation energy: −0.580 eV per atom, from fcc Rh (space group Fm-3m) and orthorhombic S₈ (space group Fddd).", "Magnetism: no moments survive from a start with parallel spins.", "Band gap (vdW-DF3-opt2): 0.22 eV, direct, at Γ. The conduction bands are as low at a point near k = (0, 0.14, 0), to within 0.01 eV. Here k is in the reciprocal axes of the conventional cell."]}, "run_times": {"this_calculation": ["VASP, vdW-DF3-opt2 single point, 3 runs (20 atoms): from 72 s (3×3×3 k-mesh, spin-polarised, light settings) to 1.8 min (64 k-points) on 32 vCPUs, summing to 4.6 min.", "The learned potential PET-OMat, finite-difference Hessian to precondition DFT's relaxation (20 atoms): 10 s on 4 vCPUs (Intel Xeon).", "VASP, vdW-DF3-opt2 relaxation (20 atoms, 36 k-points, 4 steps): 3.7 min on 32 vCPUs (AMD EPYC).", "VASP, vdW-DF3-opt2 single point with band energies (20 atoms, 72 k-points, bands at 113 k-points): 33 min on 32 vCPUs (AMD EPYC).", "Together these used 22 vCPU-hours."]}}